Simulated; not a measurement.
{"what": "the W 4f and O 1s XPS lines at a defect", "defect": "W in place of In", "passivant": "H", "place": "6.5 Å into the amorphous In₃GaZn₂O₈ from interface 1, amorphous In₃GaZn₂O₈ under amorphous Al₂O₃", "stack": "amorphous Al₂O₃ on amorphous In₃GaZn₂O₈", "model": "The clean cell has 270 atoms and is 11.0 × 11.0 Å in the plane. It repeats 15 Å of amorphous In₃GaZn₂O₈ and 12 Å of amorphous Al₂O₃, with no vacuum. The periodic stack has 15 Å of amorphous In₃GaZn₂O₈ and 12 Å of amorphous Al₂O₃, with two abrupt interfaces and no hydrogen. Both glasses were melted and quenched together, with walls to keep their cations from mixing, on the learned potential NEP89, and then annealed on the learned potential PET-MAD, while a restraint kept the layers from polarising along the normal. This one was chosen from 8 that r²SCAN relaxed, by their energies, gaps, built-in fields and odd coordinations. It was quenched as InGaZnO₄, and In then replaced half of the Ga, evenly in depth and on the sites with more neighbours. r²SCAN aged it by keeping whichever of 882 local disturbances lowered it, and relaxed its atoms and its period at a fixed area. The glass rearranged on that replacement, with atoms moving by up to 2.1 Å, so a site may have other neighbours than in the InGaZnO₄ stack. It is one model of many possible local structures.", "method": "XPS binding energies by ΔSCF in VASP 6.6.1, with plane waves to 420 eV and PAW potentials, in the screened hybrid HSE06, the meta-GGA r²SCAN and the GGA PBEsol, each self-consistent. A binding energy is the total energy with one core electron taken from one atom, less the ground state's, with the atoms held. The valence electrons relax about the hole. The hole is spherical and has no spin, and the other core electrons are frozen, so there are no multiplets, spin–orbit splittings, satellites or widths. The structures were relaxed beforehand in our DFT code's HSE06. The runs have the one k-point (¼, ¼, ¼). The electron leaves the cell, and the hole's periodic images are removed by this study's own solution of Komsa and Pasquarello's model, with the layers' calculated optical permittivities. That leaves a lone hole at its nearest interface, with the thick layer on each side going on for ever, and with any layer of under 8.5 Å between them as it is. No layer has free carriers. The defect has the lowest form that a search found near its site, from starts that were built by rule or proposed by learned potentials. It's named as it was built, and its bonds show what it became. Only a few of the added and near atoms have a hole. Most near ones were picked for a bond to an added atom or for the largest change of their potential in our DFT code, so they aren't typical. Each charge has the spin that a search for lower electronic states found in our DFT code, and keeps it with the hole. Of the charges that stayed at the defect, those given are up to three that HSE06 has lowest as the Fermi level crosses the upper half of the gap of amorphous In₃GaZn₂O₈, with the one at its top, and the neutral one of a bare O vacancy. None under −4 was tried, and those over +4 only for some impurities and added protons. The defect's own images are removed by that model too, with static permittivities, and its cell is lined up with the clean stack at the far atoms. The PAW files are Al_GW, Ga_d, H, In_d, O, W_sv_GW and Zn. VASP's warning from BRMIX comes once, as a charged cell's run starts from neutral atoms' densities, and is harmless there. Where mixing didn't settle, a run went on by direct minimisation, and any error from FEXCP is that first try's.", "known_errors": "Against measurements, this study's HSE06 values (r²SCAN's at metals) were off on average by 0.32 eV (28.4%) in 55 shifts of atoms at interfaces or defects (with the right sign in 50 of the 51 of 0.3 eV or more), 0.33 eV (12.1%) in 16 shifts between layers (with the right sign in 16 of the 16 of 0.3 eV or more) and 0.42 eV (42% of a typical shift of 1 eV) in 38 lines counted from another element's or from a metal's Fermi level. Our marks are 25% with nine right signs in ten for each of the first two groups, and 0.5 eV for the third. By those, the first misses. Without GeO₂'s values, whose miss led us to change Ge's PAW file, the first group was 0.29 eV (26.6%) off, and the first misses. 49 more measured values have no calculated one. A measured peak's assignment to a bonding is itself often inferred, and some were measured on another shell, as Ga's and Ge's 3d. Of the shifts in the first two groups, W's 3 were 0.08 eV (22%) off, too small; O's 12 were 0.50 eV (32.1%) off. As a test of the frozen core, HSE06's shifts between gas molecules were set against all-electron ΔSCF in PySCF: W 4f was, in one shift, 0.20 eV (5%) too large; O 1s was, on average over 15 shifts, 0.02 eV (1%) off. In r²SCAN, a cell of twice the area moved six shifts in three clean stacks by up to 0.04 eV (4% of a shift of 1 eV), and a 4 × 4 mesh of k-points by up to 0.01. A shift between two layers includes this model's interface dipole. Its error can only be judged from the band offsets, which have the functional's own error too. Over this study's defects the size checks average 0.02, 0.03 and 0.07 eV at charges 0, ±1 and ±2 (about 9, 3 and 6% of the initial-state changes), though far-reaching forms have none. At ±3 and ±4, where few have one, the correction for the defect's images averages 0.4 eV (25%). No higher charge has one, so those are the least sure. ", "notes": ["With the defect in charge +4, 8 bonds beyond the defect's own atoms have formed or broken, so the changes include a rearrangement of the stack.", "With the defect in charge +3, 6 bonds beyond the defect's own atoms have formed or broken, so the changes include a rearrangement of the stack.", "An unpaired electron splits the lines of the atoms that it lies on, and the values are of the mean.", "No value is given where a run didn't converge or gave no result. That is so in HSE06 for W271 in charge +4.", "No value is given where the hole pulls an empty level under the filled ones, and draws electrons into it, which sudden photoemission need not do. That is so in r²SCAN and PBEsol for W271 in charge +4 and W271 in charge +3, and in PBEsol for O195 in charge +3.", "No value is given where the far atoms' levels don't move as a lone hole would move them, so that its images can't be removed. That is so in PBEsol for O64 in charge +4."], "conventions": "A shift is positive where the binding energy is higher, and counts from a layer's mean line in the clean stack: O 1s from that of the amorphous In₃GaZn₂O₈ and O 1s from that of the amorphous Al₂O₃. A mean line is that of the layer's regular inner atoms, with their mean initial state and the mean screening of up to three of them. A shift's initial-state part is that of the core's Kohn–Sham level in the ground state, and its final-state part is the rest, which comes from how the hole is screened. Where both layers have an element, each atom's shift counts from the layer in which it lies. No shift between the two layers is given, since this model's interface dipole is probably far from a real stack's. Each binding energy is calculated as a difference from the same line in a gas, and put on an absolute scale by the measured W 4f₇/₂ at 37.92 eV in W(CO)₆ (as given in Chen, Lawrence Berkeley Laboratory preprint LBL-11443, 1980) and O 1s at 539.9 eV in H₂O (as given in Huang, J. Chem. Theory Comput., 20, 7990, 2024). A shift uses no measured value. The valence edge of amorphous In₃GaZn₂O₈ is its bulk's, at the layer's middle in the clean stack, in each functional's own bands, and a crystal's includes spin–orbit coupling. Its distance from this cell's last filled level is our DFT code's, with r²SCAN's for PBEsol. A measurement from the Fermi level is higher by that level's height over the edge. An IAO charge is an atom's charge in our DFT code's intrinsic atomic orbitals, in HSE06, without the hole. Atoms keep their numbers in the clean stack. A depth counts from the plane that divides two layers, which an interface's own atoms can lie on either side of. Interface 1 is amorphous In₃GaZn₂O₈ under amorphous Al₂O₃. Interface 2 is amorphous In₃GaZn₂O₈ over amorphous Al₂O₃. Added atoms follow the last. A change is an atom's binding energy with the defect, less its own in the clean stack. Places in Å count from the defect's centre, with z across the layers.", "mean_lines_of_the_clean_stack": [{"line": "O 1s", "layer": "amorphous In₃GaZn₂O₈", "inner_atoms": 47, "of_which_a_hole_counts_in_the_mean": 3, "shift_eV": "the zero", "O 1s binding energy from the valence edge of amorphous In₃GaZn₂O₈, eV": {"HSE06": 527.79, "r²SCAN": 528.61, "PBEsol": 528.94}, "standard_deviation_of_their_initial_state_shifts_in_PBEsol_eV": 0.36, "slope_of_the_layer's_initial_state_shifts_along_z_in_PBEsol_eV_per_nm": 0.07, "part of the line that is screening by the other layers, in the continuum model, eV": 0.03}, {"line": "O 1s", "layer": "amorphous Al₂O₃", "inner_atoms": 37, "of_which_a_hole_counts_in_the_mean": 3, "shift_eV": "the zero", "standard_deviation_of_their_initial_state_shifts_in_PBEsol_eV": 0.4, "slope_of_the_layer's_initial_state_shifts_along_z_in_PBEsol_eV_per_nm": 0.36, "part of the line that is screening by the other layers, in the continuum model, eV": -0.06}], "the_same_atoms_in_the_clean_stack": [{"atom": "O195", "place": "6.3 Å into the amorphous In₃GaZn₂O₈ from interface 2", "bonds_angstrom": {"Zn50": 1.931, "In24": 2.022, "In34": 2.105}, "bond_angles_degrees": [102, 119, 137], "iao_charge": -0.98, "O 1s shift, eV": {"HSE06": -0.43, "r²SCAN": -0.4, "PBEsol": -0.4}, "parts_of_PBEsol's_shift_eV": {"initial_state": -0.38, "final_state": -0.02}}, {"atom": "O64", "place": "6.0 Å into the amorphous In₃GaZn₂O₈ from interface 2", "bonds_angstrom": {"Zn60": 2.02, "In29": 2.14, "In22": 2.199, "In17": 2.422}, "iao_charge": -0.96, "O 1s shift, eV": {"HSE06": -0.7, "r²SCAN": -0.66, "PBEsol": -0.63}, "parts_of_PBEsol's_shift_eV": {"initial_state": -0.48, "final_state": -0.15}}], "with_the_defect": [{"charge": "+4", "net_spin_moment_mu_B": 0, "Fermi levels at which our DFT code's HSE06 has it lowest of the charges that stayed at the defect, in eV over the valence edge of amorphous In₃GaZn₂O₈ where that layer comes nearest, in a gap of 2.26 eV": [0.0, 1.95], "place": "7.1 Å into the amorphous In₃GaZn₂O₈ from interface 1", "new_bonds_angstrom": {"In38–O138": 2.24, "O64–W271": 1.77, "O104–W271": 2.02, "O110–W271": 1.9, "Al170–O222": 2.12, "O195–H272": 0.99, "O245–W271": 1.96, "O261–W271": 1.87, "O263–W271": 2.08}, "broken_bonds_angstrom": {"In17–O64": 2.9, "In22–O64": 2.73, "In36–O261": 2.66, "In38–O110": 2.52, "O97–Al187": 2.52, "Al165–O222": 2.79}, "atoms_with_a_hole": [{"atom": "W271", "which": "added", "place": "6.5 Å into the amorphous In₃GaZn₂O₈ from interface 1", "bonds_angstrom": {"O64": 1.773, "O261": 1.869, "O110": 1.902, "O245": 1.961, "O104": 2.019, "O263": 2.079}, "iao_charge": 2.05}, {"atom": "O195", "which": "bonded to the added H", "place": "6.6 Å into the amorphous In₃GaZn₂O₈ from interface 2", "bonds_angstrom": {"H272": 0.985, "Zn50": 2.003, "In24": 2.114, "In34": 2.499}, "iao_charge": -0.85, "O 1s shift, eV": {"HSE06": 2.65, "r²SCAN": 2.56, "PBEsol": 2.26}, "parts_of_PBEsol's_shift_eV": {"initial_state": 1.71, "final_state": 0.55}, "change_eV": {"HSE06": 3.07, "r²SCAN": 2.97, "PBEsol": 2.66}, "parts_of_PBEsol's_change_eV": {"initial_state": 2.09, "final_state": 0.57}}, {"atom": "O64", "which": "bonded to the added W", "place": "6.4 Å into the amorphous In₃GaZn₂O₈ from interface 2", "bonds_angstrom": {"W271": 1.773, "Zn60": 2.223}, "bond_angles_degrees": [101], "iao_charge": -0.7, "O 1s shift, eV": {"HSE06": 1.48, "r²SCAN": 1.35}, "change_eV": {"HSE06": 2.18, "r²SCAN": 2.01}}], "near_atoms_angstrom": {"O110": [0.77, -0.36, 0.41], "W271": [0.15, 1.43, 0.53], "H272": [-0.15, -1.44, -0.53], "O263": [-1.85, 0.98, 0.19], "O64": [0.02, 1.9, -1.17], "O195": [-0.79, -2.06, -0.93], "O104": [-0.25, 0.91, 2.44], "In24": [-2.53, -1.05, -0.27], "In21": [2.6, -0.86, -0.77], "O261": [1.91, 1.99, 0.79], "O132": [-1.9, -1.27, 1.78], "O231": [-0.11, -0.41, -3.25], "Zn60": [-2.18, 2.14, -1.4], "O245": [-0.32, 3.18, 1.29], "In10": [-2.42, 0.73, 2.46], "Zn50": [-0.43, -3.88, -0.17], "O67": [2.26, -2.15, -2.56], "In34": [0.18, -2.46, -3.2], "O243": [0.48, -4.23, -1.87]}, "PBEsol's initial-state changes of the near atoms' lines, with no hole, eV": {"O110 1s": 1.69, "O263 1s": 1.19, "O64 1s": 1.92, "O195 1s": 2.09, "O104 1s": 1.29, "In24 3d": 1.25, "In21 3d": 1.05, "O261 1s": 1.59, "O132 1s": 0.86, "O231 1s": 1.0, "Zn60 2p": 1.24, "O245 1s": 1.35, "In10 3d": 0.87, "Zn50 2p": 0.98, "O67 1s": 0.8, "In34 3d": 1.12, "O243 1s": 1.16}}, {"charge": "+3", "net_spin_moment_mu_B": 1, "hirshfeld_spins_in_dft's_HSE06": {"W271": 0.76}, "Fermi levels at which our DFT code's HSE06 has it lowest of the charges that stayed at the defect, in eV over the valence edge of amorphous In₃GaZn₂O₈ where that layer comes nearest, in a gap of 2.26 eV": [1.95, 2.26], "place": "7.0 Å into the amorphous In₃GaZn₂O₈ from interface 1", "new_bonds_angstrom": {"In38–O138": 2.34, "O64–W271": 1.78, "O104–W271": 2.02, "O110–W271": 2.03, "Al170–O222": 2.16, "O195–H272": 1.0, "O245–W271": 2.02, "O261–W271": 1.94, "O263–W271": 2.17}, "broken_bonds_angstrom": {"In17–O64": 2.96, "In22–O64": 2.65, "O97–Al187": 2.52, "Al165–O222": 2.77}, "atoms_with_a_hole": [{"atom": "W271", "which": "added", "place": "6.6 Å into the amorphous In₃GaZn₂O₈ from interface 1", "bonds_angstrom": {"O64": 1.784, "O261": 1.945, "O245": 2.016, "O104": 2.025, "O110": 2.026, "O263": 2.173}, "iao_charge": 1.84, "W 4f₇/₂ binding energy from the valence edge of amorphous In₃GaZn₂O₈, eV": {"HSE06": 32.9}}, {"atom": "O195", "which": "bonded to the added H", "place": "6.6 Å into the amorphous In₃GaZn₂O₈ from interface 2", "bonds_angstrom": {"H272": 0.996, "Zn50": 2.005, "In24": 2.117, "In34": 2.488}, "iao_charge": -0.86, "O 1s shift, eV": {"HSE06": 2.27, "r²SCAN": 2.2}, "change_eV": {"HSE06": 2.7, "r²SCAN": 2.6}}, {"atom": "O64", "which": "bonded to the added W", "place": "6.3 Å into the amorphous In₃GaZn₂O₈ from interface 2", "bonds_angstrom": {"W271": 1.784, "Zn60": 2.145}, "bond_angles_degrees": [102], "iao_charge": -0.74, "O 1s shift, eV": {"HSE06": 1.1, "r²SCAN": 1.06, "PBEsol": 1.08}, "parts_of_PBEsol's_shift_eV": {"initial_state": 1.69, "final_state": -0.61}, "change_eV": {"HSE06": 1.8, "r²SCAN": 1.73, "PBEsol": 1.71}, "parts_of_PBEsol's_change_eV": {"initial_state": 2.16, "final_state": -0.45}}], "near_atoms_angstrom": {"O110": [0.82, -0.46, 0.46], "W271": [0.13, 1.44, 0.49], "H272": [-0.13, -1.44, -0.49], "O263": [-1.96, 0.96, 0.15], "O64": [-0.05, 1.82, -1.25], "O195": [-0.77, -2.05, -0.94], "O104": [-0.26, 0.92, 2.4], "In24": [-2.53, -1.06, -0.31], "In38": [0.23, -1.15, 2.58], "In21": [2.59, -0.89, -0.73], "O132": [-1.92, -1.29, 1.75], "O261": [1.95, 2.07, 0.77], "Zn60": [-2.16, 2.12, -1.44], "O231": [-0.13, -0.46, -3.33], "In10": [-2.41, 0.74, 2.38], "O245": [-0.3, 3.25, 1.26], "Zn50": [-0.42, -3.88, -0.19], "In34": [0.22, -2.48, -3.19], "O243": [0.47, -4.24, -1.9]}, "PBEsol's initial-state changes of the near atoms' lines, with no hole, eV": {"O110 1s": 1.71, "O263 1s": 1.17, "O64 1s": 2.16, "O195 1s": 1.9, "O104 1s": 1.33, "In24 3d": 1.0, "In38 3d": 0.86, "In21 3d": 0.93, "O132 1s": 0.67, "O261 1s": 1.6, "Zn60 2p": 1.13, "O231 1s": 0.85, "In10 3d": 0.75, "O245 1s": 1.44, "Zn50 2p": 0.81, "In34 3d": 0.92, "O243 1s": 0.98}}], "agreement_of_the_functionals_on_the_changes": {"margin": 0.1, "all methods": {"on_each_atom's_sign": {"agree": 4, "disagree": 0}, "on_each_pair's_order": {"agree": 6, "disagree": 0}}, "r²SCAN against HSE06": {"on_each_atom's_sign": {"agree": 4, "disagree": 0}, "on_each_pair's_order": {"agree": 6, "disagree": 0}, "mean_difference": -0.11, "mean_absolute_difference_as_percent_of_the_mean_size": 4.5, "mean_absolute_difference_in_changes_between_atoms_as_percent_of_their_mean_size": 6.9}, "PBEsol against HSE06": {"on_each_atom's_sign": {"agree": 2, "disagree": 0}, "on_each_pair's_order": {"agree": 1, "disagree": 0}, "mean_difference": -0.25, "mean_absolute_difference_as_percent_of_the_mean_size": 10.3, "mean_absolute_difference_in_changes_between_atoms_as_percent_of_their_mean_size": 25.2}}, "median minutes for one hole on 32 CPUs, with each functional starting from the last one's orbitals": {"PBEsol": 6.6, "r²SCAN": 6.0, "HSE06": 58.0}, "run_times": ["single points of the ground state in VASP, in PBEsol, then r²SCAN, then HSE06, 3 runs (270 to 271 atoms): 4,440 to 11,395 s each on 32 vCPUs (AMD EPYC, Intel Xeon).", "single points with a core hole in VASP, in PBEsol, then r²SCAN, then HSE06, 13 runs (270 to 271 atoms): 2,311 to 17,168 s each on 32 vCPUs (AMD EPYC, Intel Xeon).", "single points with a core hole in VASP, in PBEsol, then r²SCAN, 2 runs (271 atoms): 1,291 to 4,516 s each on 32 vCPUs (AMD EPYC, Intel Xeon)."]}